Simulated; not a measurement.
{"formula": "RbTlPaCl6", "space_group": "P-31c", "property": "refractive index and optical absorption", "method": {"name": "r²SCAN+rVV10 by independent particles, moved to HSE06's gap, without excitons, local fields, phonons or spin–orbit coupling", "program": "dft", "known_error": "We have no test on magnets, and in our tests on 54 other crystals with direct gaps over 1.2 eV, it missed the refractive index measured below the gap by 3% on average."}, "notes": ["Spin–orbit coupling, which is left out, splits a partly filled f shell, and may change the gap and this spectrum markedly.", "The onsets share the error of HSE06's gap. We have no test on such magnets, and in our tests on four magnetic dioxides of actinides HSE06 missed the measured gap by 0.3 eV on average.", "The remaining notes are on the crystal's structure and ground state.", "Few compounds of Pa have been made, so a missing competing phase is likelier than usual.", "A partly filled 5f shell has several states in r²SCAN, and a calculation can end in one that is up to 0.1 eV per atom above the lowest, with another gap and another ranking of the magnetic orders.", "r²SCAN puts the filled 5f levels of protactinium too high and the empty ones too low, so the real gap may be much wider than r²SCAN's, as it was by 1.5 to 2 eV in our tests of three dioxides.", "With spin–orbit coupling a gap in r²SCAN+rVV10 is usually too narrow, so it needn't be nearer the real one than the gap without.", "r²SCAN+rVV10 can choose the wrong magnetic order, or give one to a crystal that really has none."], "caution": "Some of these results are doubtful; see the notes after them.", "values": {"refractive_index_at_long_wavelengths": 1.68, "electronic_permittivity": 2.82, "refractive_index_at_589_nm": 1.7, "refractive_index_at_589_nm_by_polarisation": {"across c": 1.71, "along c": 1.68}, "birefringence_at_long_wavelengths": 0.035, "birefringence_at_589_nm": 0.037, "abbe_number": 41, "onset_of_direct_absorption_at_1_per_μm_eV": 4.69, "onset_above_band_gap_eV": 1.35, "onset_of_direct_absorption_at_10_per_μm_eV": 6.17, "direct_absorption_at_589_nm_per_μm": 0, "efficiency_of_an_ideal_solar_cell_0.5_μm_thick_by_direct_absorption_percent": 0.2}, "structure": {"cell": {"a": 7.945, "c": 11.393}, "sites": [["Rb", "2c", "1/3", "2/3", 0.25], ["Tl", "2b", 0, 0, 0], ["Pa", "2d", "2/3", "1/3", 0.25], ["Cl", "12i", 0.059, 0.388, 0.6197]], "relaxed_in": "r²SCAN+rVV10", "starting_structure": "a calculated one from the Alexandria database"}, "ground_state": {"method": "r²SCAN+rVV10", "program": "dft", "energy_above_hull_meV_per_atom": 43, "magnetic_order": "ferromagnetic", "kind_of_order_is_decided_in_this_method": false}, "notes_on_the_results": {"notes": ["Every transition is moved up by 2.04 eV, which makes the least direct gap 3.34 eV, as in HSE06. That is also its band gap.", "The transition across r²SCAN+rVV10's least direct gap, at M, is forbidden or nearly so: its Kane energy 2|p|²/m is under 0.01 eV. No transition at that point up to 3.0 eV higher has a mean Kane energy of 1 eV.", "Direct absorption that is under 1 per μm, but can still matter in a thick piece, begins at the least direct gap of 3.34 eV.", "The polarisations' onsets lie close together: their spread, from where one reaches 1 per μm to where all do, is 0.02 eV.", "Up to 10 eV, the mean ε₂, smoothed by 0.1 eV, has peaks of 0.24 at 4.9 eV and 5.5 at 8.7 eV.", "The shift exceeds the gap that it corrects, so the strength of the absorption near the edge is uncertain. Where that absorption is strong, the index is uncertain too, even at long wavelengths. In a magnet one shift for all transitions is crude, and those within an ion's own shell, which colour many such crystals, are missing. With Tl and Pa, spin–orbit coupling could lower the edge by anything from almost nothing to about 1.2 eV, and no value from this spectrum is corrected for that. If p, d or f levels of Tl and Pa form a band edge, spin–orbit coupling mixes them, which can brighten a weak or forbidden transition, though not one that parity forbids. r²SCAN+rVV10 misplaces the f levels of Pa, so the transitions from or to them are unreliable.", "The remaining notes are on the crystal's structure and ground state.", "The ground state's moments on protactinium are the spins alone, without the orbital moments that spin–orbit coupling brings. The real moments on protactinium, and their order, may be quite different, or they may vanish.", "The magnetic order is undecided, since the lowest states are too close to rank with confidence. The spins lie 7.3 Å or more apart and hardly couple, so they would be paramagnetic at all but the lowest temperatures."]}, "run_times": {"this_property": ["HSE06 single point with band energies (18 atoms, 18 k-points, bands at 3 k-points, spin-polarised): 2.8 min on 16 vCPUs (AMD EPYC).", "HSE06 single point with band energies (18 atoms, 18 k-points, bands at 3 k-points, spin-polarised): 4.1 min on 32 vCPUs (Intel Xeon).", "PBEsol+U single point, 2 runs (18 atoms, 2×2×2 k-mesh, spin-polarised): 26 to 29 s each on 4 vCPUs (Intel Xeon).", "PBEsol+U search for the lowest filling of the orbitals (18 atoms, 2×2×2 k-mesh, spin-polarised, light settings): 21 s on 4 vCPUs (Intel Xeon).", "r²SCAN+rVV10 single point with independent-particle optics, 2 runs (18 atoms, 81 k-points, spin-polarised): 37 s (1 k-point for the optics, 54 empty bands) and 10 min (130 empty bands, k·p interpolation between the k-points) on 16 vCPUs (AMD EPYC).", "Together these used 5.9 vCPU-hours."]}}